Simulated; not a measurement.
{"formula": "Ti2FeGa", "space_group": "P4/mmm", "property": "altermagnetism and spin splitting", "method": {"name": "r²SCAN", "program": "dft", "known_error": "Its classing of a given order agreed with a second analysis for all 137 antiferromagnets in our tests, so it is as sure as the calculated order and structure."}, "notes": ["The remaining notes are on the crystal's structure and ground state.", "r²SCAN puts the magnetic metals Cr, Fe and Co too low in energy beside many of their compounds, so one that has been made can seem unstable, most of all where that element is among its competing phases.", "r²SCAN can give a metal moments that are too large, or that the real one lacks, and can choose the wrong order."], "values": {"is_altermagnet": false, "largest_spin_moment_within_a_sphere_μB": 1.99}, "structure": {"cell": {"a": 3.1, "c": 6.088}, "sites": [["Ti", "2g", 0, 0, 0.2306], ["Fe", "1c", 0.5, 0.5, 0], ["Ga", "1d", 0.5, 0.5, 0.5]], "relaxed_in": "r²SCAN", "starting_structure": "a calculated one from the Alexandria database"}, "ground_state": {"method": "r²SCAN", "program": "dft", "energy_above_hull_meV_per_atom": 31, "magnetic_order": "antiferromagnetic"}, "notes_on_the_results": {"notes": ["In the calculated order, spins are parallel out to 4.38 Å, and opposed in all of the Fe–Fe pairs at 6.09 Å and in none at 6.20 Å. The real crystal's pattern can be another.", "It isn't an altermagnet, since a translation takes one spin's atoms to the other's, which makes the two spins' bands the same at every k-point. None of the orders that were searched is one."]}}